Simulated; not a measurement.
{"formula": "C11H6Li2N6O", "space_group": "Ima2", "property": "lattice thermal conductivity", "of": {"temperature_K": 300}, "method": {"name": "harmonic phonons by finite displacements in r²SCAN+rVV10", "program": "Our DFT code for the forces and phonopy 4.13 for the interpolation, with our own scripts for the force constants and sums", "known_error": "In our tests of r²SCAN, 11 of 136 crystals with a measured structure had an imaginary mode, and in 7 crystals whose lowest mode was at 20i to 73i cm⁻¹, VASP's lay within 9 cm⁻¹ of it."}, "notes": ["The remaining notes are on the crystal's structure and ground state.", "The gap in r²SCAN+rVV10 is typically 20 to 30% too narrow, by our tests."], "caution": "Some of these results are doubtful; see the notes after them.", "values": {"conductivity_W_per_m_K": null}, "structure": {"cell": {"a": 7.938, "b": 11.326, "c": 14.631}, "sites": [["Li", "4b", 0.25, 0.1838, 0], ["Li", "4b", 0.25, 0.2161, 0.3062], ["C", "4b", 0.25, 0.0291, 0.8247], ["C", "4b", 0.25, 0.0209, 0.7225], ["C", "4b", 0.25, 0.5244, 0.9147], ["C", "4b", 0.25, 0.5353, 0.63], ["C", "4b", 0.25, 0.5847, 0.3754], ["C", "4b", 0.25, 0.6364, 0.6845], ["C", "4b", 0.25, 0.6293, 0.9653], ["C", "8c", 0.0977, 0.6827, 0.7156], ["C", "8c", 0.097, 0.6834, 0.9873], ["O", "4b", 0.25, 0.1244, 0.8652], ["N", "4b", 0.25, 0.0483, 0.0844], ["N", "4b", 0.25, 0.0624, 0.3727], ["N", "8c", 0.0292, 0.221, 0.2415], ["N", "8c", 0.0309, 0.2283, 0.5036], ["H", "4b", 0.25, 0.1066, 0.6893], ["H", "4b", 0.25, 0.5705, 0.4488], ["H", "8c", 0.14, 0.6368, 0.3551], ["H", "8c", 0.1407, 0.5308, 0.2007]], "relaxed_in": "r²SCAN+rVV10", "starting_structure": "a calculated one from the Materials Cloud three-dimensional crystals database, as copied in the data set Massive Atomic Diversity"}, "ground_state": {"method": "r²SCAN+rVV10", "program": "our DFT code", "energy_above_hull_meV_per_atom": 317, "magnetic_order": "none"}, "notes_on_the_results": {"notes": ["No conductivity was calculated, since the Boltzmann equation needs every phonon to be real.", "There are imaginary modes at 5 of the 5 wavevectors that were calculated. The lowest calculated mode is 96i cm⁻¹ at Γ. It has 95% of its kinetic energy on H. H moves furthest. So the crystal would distort at 0 K, unless zero-point motion prevents it. Heat can make such a structure stable, which harmonic phonons can't show."]}, "run_times": {"this_property": ["Our DFT code, r²SCAN+rVV10 single point, 387 runs: from 14 s (52 atoms, 32 k-points) to 2.0 min (104 atoms, 16 k-points) on 16 vCPUs (Intel Xeon), summing to 4.0 h.", "Our DFT code, r²SCAN DFPT permittivity and Born charges with their ground state (52 atoms, 3×3×3 k-mesh, further k-points of its own for the field's response): 41 s on 16 vCPUs (Intel Xeon).", "phonopy, phonon spectrum and thermal properties from given force constants (52 atoms): 29 s on 4 vCPUs (AMD EPYC).", "phonopy, phonon density of states from given force constants (52 atoms): 11 s on 4 vCPUs (AMD EPYC).", "Together these used 64 vCPU-hours."]}}